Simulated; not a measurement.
{"formula": "Li2AcPuF8", "space_group": "I-4", "property": "refractive index and optical absorption", "method": {"name": "r²SCAN by independent particles, moved to HSE06's gap, without excitons, local fields, phonons or spin–orbit coupling", "program": "dft", "known_error": "In our test on PbTe, whose gap spin–orbit coupling nearly closes, this method falsely made it a solar cell of 28% efficiency."}, "notes": ["Spin–orbit coupling, which is left out, splits a partly filled f shell, and may change the gap and this spectrum markedly.", "The onsets share the error of HSE06's gap. We have no test on such magnets, and in our tests on four magnetic dioxides of actinides HSE06 missed the measured gap by 0.3 eV on average.", "Coordinates of k are in the reciprocal axes of the conventional cell.", "The remaining notes are on the crystal's structure and ground state.", "A partly filled 5f shell has several states in r²SCAN, and a calculation can end in one that is up to 0.1 eV per atom above the lowest, with another gap and another ranking of the magnetic orders.", "r²SCAN puts the filled 5f levels of plutonium too high and the empty ones too low, so the real gap may be much wider than r²SCAN's, as it was by 1.5 to 2 eV in our tests of three dioxides.", "The ground state's two gaps alone don't show whether spin–orbit coupling has inverted the bands.", "With spin–orbit coupling a gap in r²SCAN is usually too narrow, unless the bands are inverted, so it needn't be nearer the real one than the gap without.", "r²SCAN can choose the wrong magnetic order, or give one to a crystal that really has none."], "caution": "Some of these results are doubtful; see the notes after them.", "values": {"refractive_index_at_long_wavelengths": 1.5, "electronic_permittivity": 2.26, "refractive_index_at_589_nm": 1.51, "refractive_index_at_589_nm_by_polarisation": {"across c": 1.51, "along c": 1.53}, "birefringence_at_long_wavelengths": 0.021, "birefringence_at_589_nm": 0.022, "abbe_number": 94, "onset_of_direct_absorption_at_1_per_μm_eV": 4.21, "onset_above_band_gap_eV": 0.5, "onset_of_direct_absorption_at_10_per_μm_eV": 6.85, "direct_absorption_at_589_nm_per_μm": 0, "efficiency_of_an_ideal_solar_cell_0.5_μm_thick_by_direct_absorption_percent": 0.1}, "structure": {"cell": {"a": 5.332, "c": 11.782}, "sites": [["Li", "2a", 0, 0, 0], ["Li", "2c", 0, 0.5, 0.25], ["Ac", "2b", 0, 0, 0.5], ["Pu", "2d", 0, 0.5, 0.75], ["F", "8g", 0.1406, 0.2689, 0.916], ["F", "8g", 0.1585, 0.7713, 0.3263]], "relaxed_in": "r²SCAN", "starting_structure": "a calculated one from the Alexandria database"}, "ground_state": {"method": "r²SCAN", "program": "dft", "energy_above_hull_meV_per_atom": 64, "magnetic_order": "ferromagnetic", "kind_of_order_is_decided_in_this_method": false}, "notes_on_the_results": {"notes": ["Spin–orbit coupling takes much of r²SCAN's gap, so this spectrum, which lacks it, may be far from the real one.", "Every transition is moved up by 2.71 eV, which makes the least direct gap 3.72 eV, as in HSE06. That is also its band gap.", "The transition across r²SCAN's least direct gap, at the zone-boundary point k = (0.5, 0, 0.5), is forbidden or nearly so: its Kane energy 2|p|²/m is under 0.01 eV. No transition at that point up to 3.0 eV higher has a mean Kane energy of 1 eV.", "Direct absorption that is under 1 per μm, but can still matter in a thick piece, begins at the least direct gap of 3.72 eV.", "Some polarisation reaches 1 per μm at 3.83 eV, and each has done so by 6.75 eV. But they don't all reach it at once until 7.14 eV. By axis, it is first reached at 6.77 eV across c and 4.19 eV along c.", "Up to 11 eV, the mean ε₂, smoothed by 0.1 eV, has peaks of 0.31 at 6.9 eV, 0.62 at 8.0 eV and 0.47 at 8.9 eV.", "The shift exceeds the gap that it corrects, so the strength of the absorption near the edge is uncertain. Where that absorption is strong, the index is uncertain too, even at long wavelengths. In a magnet one shift for all transitions is crude, and those within an ion's own shell, which colour many such crystals, are missing. Its magnetic order, with its orbitals, has less symmetry than the given structure, and so adds to any difference between polarisations. Domains, or warmth, would average that part out. With Pu, spin–orbit coupling could lower the edge by anything from almost nothing to about 1.2 eV, and no value from this spectrum is corrected for that. If p, d or f levels of Pu form a band edge, spin–orbit coupling mixes them, which can brighten a weak or forbidden transition, though not one that parity forbids, and can shrink the spread between polarisations. r²SCAN misplaces the f levels of Pu, so the transitions from or to them are unreliable.", "The remaining notes are on the crystal's structure and ground state.", "The ground state's moments on plutonium are the spins alone, without the orbital moments that spin–orbit coupling brings. The real moments on plutonium, and their order, may be quite different, or they may vanish.", "The magnetic order is undecided, since the lowest states are too close to rank with confidence.", "A distortion to a lower symmetry strains the crystal by up to 0.4% and shifts atoms by up to 0.03 Å, which is averaged out in the structure that is given."]}, "run_times": {"this_property": ["HSE06 single point with band energies, 2 runs (12 atoms, 45 k-points, bands at 8 k-points, spin-polarised): 4.6 to 9.2 min each on 16 vCPUs.", "PBEsol+U single point, 2 runs (12 atoms, 16 k-points, spin-polarised): 9 to 15 s each on 4 vCPUs (Intel Xeon).", "PBEsol+U search for the lowest filling of the orbitals (12 atoms, 16 k-points, spin-polarised, light settings): 27 s on 4 vCPUs (Intel Xeon).", "r²SCAN single point with independent-particle optics, 2 runs (12 atoms, 245 k-points, spin-polarised): 70 s (1 k-point for the optics, 40 empty bands) and 3.5 min (61 empty bands, k·p interpolation between the k-points) on 16 vCPUs.", "Together these used 5.0 vCPU-hours."]}}